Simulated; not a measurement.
{"formula": "Y8CSe3S3", "space_group": "R-3m", "property": "electric field gradients and quadrupole couplings", "method": {"name": "r²SCAN", "program": "dft", "known_error": "In our tests on 74 crystals, 83 quadrupole couplings of various elements lay typically 10% from the measured ones, and within 25% four times in five, though small ones can be far off."}, "notes": ["The gradients are for atoms at rest. Vzz is the tensor's principal value of largest size. A coupling is the size of eQVzz/h, for the isotope's tabulated quadrupole moment Q (Stone, IAEA, INDC(NDS)-0833, 2021). A site's number counts its element's sites in the structure's order."], "caution": "Some of these results are doubtful; see the notes after them.", "structure": {"cell": {"a": 7.841, "c": 19.666}, "sites": [["Y", "6c", 0, 0, 0.2577], ["Y", "18h", 0.1538, 0.8462, 0.0719], ["C", "3a", 0, 0, 0], ["Se", "9d", 0.5, 0, 0.5], ["S", "9e", 0.5, 0, 0]], "relaxed_in": "r²SCAN", "starting_structure": "a calculated one from the Alexandria database"}, "values": {"sites": {"Y1": {"Vzz_1e21_V_per_m2": 0.56, "asymmetry": 0.0}, "Y2": {"Vzz_1e21_V_per_m2": -3.31, "asymmetry": 0.05}, "C": {"Vzz_1e21_V_per_m2": -0.03}, "Se": {"Vzz_1e21_V_per_m2": 1.9, "asymmetry": 0.55}, "S": {"Vzz_1e21_V_per_m2": -0.5, "asymmetry": 0.36, "Vzz_axis": "at 80° to its shortest bond (to Y)", "isotope": "33S", "quadrupole_coupling_size_MHz": 0.845, "highest_NQR_line_MHz": 0.431}}}, "ground_state": {"method": "r²SCAN", "program": "dft", "energy_above_hull_meV_per_atom": 28, "magnetic_order": "none"}, "notes_on_the_results": {"notes": ["By Löwdin's projections, S's p orbital along the axis of Vzz holds 1.58 electrons, and the two across it 1.55 each on average. These counts move charge from anions to cations, so they compare only between sites with like neighbours, and to about 0.03 electron. In our tests an imbalance of under 0.2 electron followed the gradient poorly.", "At Y1, Y2, C and Se, a coarser mesh of k-points may change the gradient by up to a quarter, or by 0.04 × 10²¹ V/m² where it is small.", "At C the asymmetry comes out as 0.00. Only Vzz is given as a value, and it shows only that the gradient is near zero, since in a metal so small a one may be mostly the k-mesh's noise."]}, "run_times": {"this_property": ["r²SCAN single point with electric field gradients, 2 runs (15 atoms): 8 s (320 k-points) and 12 s (8×8×8 k-mesh) on 16 vCPUs (AMD EPYC).", "r²SCAN single point (15 atoms, 320 k-points): 13 s on 16 vCPUs (AMD EPYC).", "Together these used 8.8 vCPU-minutes."]}}